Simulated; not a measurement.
{"fragment": "TiCl4", "formula": "TiCl4", "covered_by": "CH3CH(CH2)CH3*, 5 in the cell, or 3.7 a nm²", "abbreviations": {"CH3CH(CH2)CH3": "isobutyl, C4H9"}, "face": "γ-TiAl(110)", "about": "Part of a network of reactions for the thermal atomic layer deposition of TiAl on itself. The slab was cut from the crystal at rev-vdW-DF2's lattice (a = 2.808, c = 4.064 Å), and is 8.4 Å thick, with its lowest 57% of atoms held and Al outermost. Its indices are those of the usual four-atom cell, whose a is √2 times that one. In rev-vdW-DF2 it had the lowest surface energy, by only 1 to 3%, of 8 endings of 5 low-index faces that aren't polar, each in its smallest cell, at chemical potentials midway between those of the film's equilibria with its two neighbouring solids. In rev-vdW-DF2's tests of this slab with Cl, CO and an adatom, a finer k-mesh than the energies' moved an energy of adsorption by up to 0.02 eV (1.3%), a wider cell (where the site was the same) by 0.02 eV (1.4%), and more held layers by 0.09 eV (6.0%), where the percentages are of those energies' mean size. The film is taken to be this form of the crystal, though it may grow in another, or be amorphous. The clean slab has no moment in rev-vdW-DF2, but r²SCAN+rVV10 has a magnetic state that is 5 meV an atom lower, which isn't used.", "method": "Plane-wave PAW DFT in our DFT code. rev-vdW-DF2 made the structures and vibrations, from starts that learned potentials proposed, and r²SCAN+rVV10, optB88-vdW and RPBE are single points on those structures. optB88-vdW is close kin to rev-vdW-DF2, so their agreement shows little. RPBE has no dispersion, so it binds large fragments too weakly, to the slab and to each other. A star marks what is adsorbed. Energies are electronic, with no zero-point energy unless they say so. PET-MAD ran with D3 dispersion. The slab is Al48Ti36, with its lowest 48 atoms held, in a cell of 1.37 nm² by 30 Å, with a dipole correction. Its k-mesh is 2×2 shifted for structures and 3×3 for energies, which are extrapolated from a Gaussian smearing of 0.2 eV. Each energy had a search for lower electronic states. rev-vdW-DF2's also tested for a magnet, and the other methods have spin only where it found one. In a bond or a structure the slab's atoms are marked (s) and the layer's (l), and z is from the slab's highest atom under the layer alone. Atoms count as bonded within 1.22 times the sum of their covalent radii plus 0.1 Å, and hollows of different stacking aren't told apart. Wavenumbers are with the slab held still, so by the reduced mass the stretch of a bond to one of its atoms is too low, by up to about half where that atom is much the lighter. The layer is held still too, so the stretch of a heavy atom's bond to one of its light atoms can be several times too low. The layer's copies are spectators, and whatever the equation names is added to them. Every structure has that same count, which stay whole on the slab but are arranged anew, and its energy is taken against the layer alone, as its own search arranged it, which needn't be the lowest way. What is added can squeeze the spectators into the rest of a small cell, which can cost more than on a wide face at this coverage. Only a metal atom that is added, bare or in a complex, may bond to spectators, and not if one of its ligands is their like. Any other bond to one counts as another species, and so as another step. Whether such a layer would form, or last at a process's temperature, isn't tested here.", "the_layer_alone_in_rev-vdW-DF2": {"copies_by_their_bonds": {"C to 1 Al": 4, "C to 1 Al; C to 1 Al and 2 Ti; H to 1 Ti (×2)": 1}, "it_rebuilds_the_face": "It moves atoms of the slab by up to about 1.4 Å."}, "known_errors": ["Against 9 binding energies of H, O and small molecules on Ru, Rh and Ir, derived from measurements, the mean absolute error was 0.33 eV (29% of the mean size) in rev-vdW-DF2, 0.49 (43%) in r²SCAN+rVV10, 0.33 (29%) in optB88-vdW and 0.29 (25%) in RPBE. In rev-vdW-DF2, all of them were too strong. RPBE's error is mostly that of NH₃ and two alkanes, which it binds too weakly or not at all. In rev-vdW-DF2, 7 differences between them of over 0.2 eV (0.61 on average) were 25% off, and 100% had the right sign. So rev-vdW-DF2 missed our pass mark (0.2 eV and 25%, with differences under 50% off and 85% right in sign). Trends between faces are barely tested. No measured case had a halogen, a precursor or a large ligand, or was on Mo or a compound.", "In all 26 whole reactions that were checked against tabulated enthalpies (of metal halides, carbonyls and RuO₄), all four methods put the way from the gaseous precursor to the film too far uphill, by a mean 1.6 to 1.9 eV a molecule (47% to 57% of the mean size). Their spread doesn't show this error, and how it's shared among the steps is unknown.", "That check is of clean faces. Among spectators only two values were checked, water's binding among O on Ru and CO's barrier to burning among O on Rh (with 0.44 of a layer, against the measured 0.5), and the mean absolute error was 0.18 eV (20% of the mean size) in rev-vdW-DF2, 0.33 (37%) in r²SCAN+rVV10, 0.18 (21%) in optB88-vdW and 0.27 (30%) in RPBE. These are too few for a pass.", "A lower arrangement may exist. A fragment that is no step's reactant has seldom had such a start.", "Of 161 random states and tops on covered faces, a search twice as long from another seed found one lower by over 0.1 eV for 29 (18%), by 1.12 eV at most, and only a higher one for 25. It found one for 1 of the 2 that had none.", "In 14 random cases with no spin in the narrower cells, VASP's r²SCAN+rVV10 gave the saddles' heights over their two ends within 0.008 eV of this program's on average (1.0% of their mean size), and 0.04 eV at worst."], "search": "The learned potential PET-MAD relaxed 112 starts, and then 64 changes to the lowest. The starts brought the free molecule down onto the layer or into a hole in it, or took its poses from the clean face, so a lower form may lie behind a barrier. Some were set aside, as one of the slab's atoms left its site (6 starts); two spectators came within bonding distance (1 start); a spectator rose out of contact with the slab (1 start). Another learned potential relaxed the lowest again. DFT relaxed 6 of the proposed structures.", "reaction": "TiCl4(g) → TiCl4*", "its_energy_eV": {"covered": {"rev-vdW-DF2": -0.71, "r²SCAN+rVV10": -0.89, "optB88-vdW": -0.88, "RPBE": 1.73, "range": "2.62 eV, 249% of their mean size (0.18 eV without RPBE)", "signs": "differ, but only by RPBE's"}, "clean": {"rev-vdW-DF2": -2.45, "r²SCAN+rVV10": -2.63, "optB88-vdW": -2.5, "RPBE": -1.27}}, "rise_from_the_clean_face_eV": {"rev-vdW-DF2": 1.74, "r²SCAN+rVV10": 1.74, "optB88-vdW": 1.62, "RPBE": 3.0, "range": "1.38 eV, 68% of their mean size (0.12 eV without RPBE)", "signs": "agree"}, "in_rev-vdW-DF2": {"bonded": "Ti to 4 Al and 1 Ti; Cl to 1 Al (×4)", "bonded_on_the_clean_face": "Ti to 4 Al and 1 Ti; Cl to 1 Al (×4)", "bonds_to_the_slab_Å": {"Ti1–Ti(s)": [2.74], "Ti1–Al(s)": [2.92, 2.95, 2.97, 2.97], "Cl2–Al(s)": [2.41], "Cl3–Al(s)": [2.33], "Cl4–Al(s)": [2.31], "Cl5–Al(s)": [2.41]}, "own_bonds_Å": {"Ti1–Cl2": 2.38, "Ti1–Cl3": 2.44, "Ti1–Cl4": 2.43, "Ti1–Cl5": 2.36}, "bader_charge_e": -1.7, "bader_charges_e": {"Ti1": 1.24, "Cl2": -0.73, "Cl3": -0.74, "Cl4": -0.75, "Cl5": -0.72}, "work_function_eV": {"the_layer_alone": 4.2, "with_it": 4.69}, "to_the_nearest_spectators_Å": ["Cl3–H(l) 2.57", "Cl4–H(l) 2.59", "Cl4–H(l) 2.65"], "structure_Å": "Ti1 0.00 0.00 0.80; Cl2 -1.28 1.87 1.53; Cl3 -1.93 -1.22 1.66; Cl4 1.94 1.21 1.63; Cl5 1.30 -1.82 1.57; Ti(s) 0.00 -0.05 -1.93; Al(s) 2.11 -1.48 -0.67; Al(s) -2.16 -1.42 -0.65; Al(s) 2.21 1.29 -0.66; Al(s) -2.11 1.38 -0.67; H(l) -0.72 -3.47 1.41; H(l) 0.90 2.50 3.61; H(l) 4.59 1.05 1.66"}, "run_times": ["a search for a fragment's layers with the learned potential PET-MAD (214 atoms): 9,742 s on 16 vCPUs (AMD EPYC).", "anneals by molecular dynamics, and relaxations with a learned potential, and not DFT (149 atoms): 112 s on one shared H100.", "relaxations with a learned potential, and not DFT, 2 runs (149 to 154 atoms): 2 s each on one shared H100.", "rev-vdW-DF2 relaxation of a slab in our DFT code, 11 runs (149 to 154 atoms): 133 to 2,333 s each on 16 vCPUs (AMD EPYC, Intel Xeon).", "rev-vdW-DF2 single point on a slab in our DFT code, with a search for lower electronic states, 6 runs (149 to 154 atoms): 43 to 1,130 s each on 16 vCPUs (AMD EPYC, Intel Xeon).", "a search for a fragment's poses with the learned potential PET-MAD (89 atoms): 2,151 s on 16 vCPUs (Intel Xeon).", "a search for a fragment's poses among spectators with the learned potential PET-MAD (154 atoms): 4,204 s on 16 vCPUs (AMD EPYC).", "r²SCAN+rVV10 single point on a slab in our DFT code, with a search for lower electronic states, 4 runs (149 to 154 atoms): 194 to 398 s each on 16 vCPUs (AMD EPYC, Intel Xeon).", "optB88-vdW single point on a slab in our DFT code, with a search for lower electronic states, 3 runs (149 to 154 atoms): 78 to 149 s each on 16 vCPUs (AMD EPYC, Intel Xeon).", "RPBE single point on a slab in our DFT code, with a search for lower electronic states, 3 runs (149 to 154 atoms): 63 to 218 s each on 16 vCPUs (AMD EPYC, Intel Xeon).", "rev-vdW-DF2 force constants of an adsorbate by finite differences in our DFT code (154 atoms): 869 s on 16 vCPUs (Intel Xeon).", "rev-vdW-DF2 relaxation with a molecule's height held in our DFT code, with the learned potential PET-MAD choosing the steps (154 atoms): 573 s on 16 vCPUs (AMD EPYC).", "rev-vdW-DF2 single point on a slab in our DFT code, with a search for lower electronic states (154 atoms): 352 s on 32 vCPUs (Intel Xeon).", "optB88-vdW single point on a slab in our DFT code, with a search for lower electronic states (154 atoms): 220 s on 32 vCPUs (AMD EPYC).", "RPBE single point on a slab in our DFT code, with a search for lower electronic states (154 atoms): 531 s on 32 vCPUs (Intel Xeon)."]}